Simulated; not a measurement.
{"formula": "SiC", "crystal": "3C-SiC", "space_group": "F-43m", "property": "how much a point defect lowers the lattice thermal conductivity", "of": {"defect": "Zn between the atoms", "charge": 2, "unpaired_electrons": 0, "masses_amu": {"Zn": 65.4}, "1e20_per_cm3_as_percent_of_the_atoms": 0.1}, "series": ["Defects between the atoms in 3C-SiC, at a charge of +2, as scatterers of heat", "Zn between the atoms in 3C-SiC, at each charge, as a scatterer of heat", "Zn between the atoms in different crystals, at a charge of +2, as a scatterer of heat"], "method": {"programs": "VASP 6.6.1 for the forces, phono3py 4.13 for three-phonon scattering and the Boltzmann equation, FourPhonon 1.3 for four-phonon scattering, and our own scripts for the sum over the three lowest branches, isotope scattering (by Tamura's formula), relaxations, force constants and T-matrix", "steps": ["The defect's spin and starting structure were taken from a separate search of ours in VASP, among several structures. By that search's energies in r²SCAN, set against HSE06's band edges, this is its stable charge for Fermi levels from 0 to 2.06 eV above the valence-band top, in a gap of 2.23 eV.", "It was relaxed in r²SCAN in supercells of 64 and 216 sites, and from r²SCAN's structure in HSE06 and in PBEsol in 64, each at that method's own lattice constants, in a uniform background charge. Since one k-point can distort a defect in the small supercell, r²SCAN relaxed it there with 4 symmetric ones, and the force that one alone then leaves was taken out of the other two methods' relaxations. Its distances and stretching constants are given for the large supercell in r²SCAN, and for the small one in the other two.", "In each of those, force constants were calculated for the guest and its first neighbours, and for any far-moved or spin-bearing atoms and their neighbours, by moves of ±0.02 Å, with symmetry used for equivalent atoms. HSE06 and PBEsol take the change from the small supercell to the large one from r²SCAN. Further out, to about 8 Å, the change in the force constants comes from the defect's strain and the pure crystal's third-order constants.", "Each phonon's rate of scattering is the T-matrix's, which holds to all orders for one defect in an endless crystal (after Mingo and others, 2010). It's averaged over the defect's orientations, multiplied by the concentration, and added to the phonon's other rates. A rate that is given for a frequency is a weighted mean over the phonons within about 12% of it, each scaled to it as the fourth power (or within about 20% and as the square, for the pure crystal's). So near a sharp resonance it can be far from the rate at that very frequency. Mass and bonds interfere, so their separate parts don't add up to the whole. A resonance here is a frequency at which one scattering channel's phase shift rises through an odd multiple of π/2, where that channel scatters as strongly as it can. It may be sharp or very broad, and is counted only if the shift goes on by at least 0.1π before it falls back. The shifts are found with the crystal's spectrum smoothed over about 0.2% of its highest frequency, so a resonance that needs a sharper feature of that spectrum, such as a flat band's edge, isn't counted. In 200 tests on coarser grids of frequencies and wavevectors, 96% gave the same result within 3%. In the others the lowest resonance moved by up to 60%, or was found on only one grid.", "The pure crystal was relaxed in each method, at 0 K and with no thermal expansion. HSE06's was relaxed in r²SCAN with the hybrid's change in the forces and stress added, as found in a supercell of 64 atoms.", "Its harmonic force constants come from moving each atom by ±0.02 Å, in r²SCAN in a supercell of 216 atoms. HSE06's and PBEsol's are those, plus the method's own difference from r²SCAN in 64 atoms. Each supercell has one k-point, away from Γ, and a cutoff of 420 eV. The dipoles' long-range part has VASP's Born charges in PBEsol, and the electronic permittivity in r²SCAN from our DFT code. It's multiplied by 1.02 in HSE06 and 0.92 in PBEsol, as fitted to their distant force constants.", "Its third- and fourth-order constants were fitted to the forces in small, randomly shaken supercells, in r²SCAN and in PBEsol. HSE06 has no fit of its own. It takes r²SCAN's, with the third order multiplied by 1.02, the ratio of the two methods' cubic forces in one shaken supercell.", "The conductivity is the lattice's alone, with three-phonon, four-phonon and natural isotope scattering, and is a mean over directions unless one is named. Relaxation times were summed over a mesh of 29,791 wavevectors, except in the three lowest branches, which our own script summed over 6,000 distinct ones that crowd towards Γ. There the three- and four-phonon rates are interpolated, with the three-phonon ones near Γ calculated on meshes two and four times as fine. For longer waves than were calculated, both are taken to fall as the square of the frequency. What the full solution of the Boltzmann equation adds to the relaxation times' result was taken from a mesh of 9,261 wavevectors, and the tunnelling between branches was added."], "known_error": "This method missed our pass mark against measurements at 300 K. For 11 impurities that give few free carriers, r²SCAN's added thermal resistivity is typically off by a factor of 1.6, either way, where the mark was 1.5. The worst three are off by 2.5 to 3, and the conductivity itself typically by 22%. Of 21 pairs of their samples that differ clearly, 15 are in the right order. A twelfth impurity gave no result. No interstitial is in that check. It's much worse for dopants that give free carriers. For five in Si, 3C-SiC and GaN, the measured added resistivity is typically four times r²SCAN's, and can be far more, probably because the carriers' own scattering is left out. So these values aren't those of a crystal with that many free carriers. The change in the force constants is cut off beyond the nearest atoms, in every method alike. Against r²SCAN's own forces for a frozen sound wave, on ten dopants, that put the bonds' part of the scattering off by about 10% in the middle of the acoustic band, and by a typical factor of 1.5 (2.7 at worst) at the lowest frequencies tested, either way. Against published calculations of 12 defects, r²SCAN's added resistivity is within 40% for nine. For three shallow dopants it's about two to four times smaller than theirs, which we haven't explained."}, "results": {"r²SCAN": {"mean_conductivity_at_300_K_without_free_carriers_W_per_m_K": {"pure": 477, "1e17 per cm³": 474, "1e18 per cm³": 454, "1e19 per cm³": 361, "1e20 per cm³": 185, "1e21 per cm³": 60.0}, "defects_per_cm3_that_lower_it_by": {"a tenth": 2.5e+18, "half": 5e+19}, "with_1e20_defects_per_cm3": {"fall_at_300_K_percent": 61, "added_thermal_resistivity_at_300_K_m_K_per_kW": 3.3, "conductivity_at_300_K_with_part_of_the_scattering_W_per_m_K": {"the change of the bonds alone, as if the guest had no mass": 273}, "other_conductivities_W_per_m_K": {"at 200 K": {"pure": 921, "with_defects": 261}, "at 400 K": {"pure": 317, "with_defects": 147}, "at 600 K": {"pure": 190, "with_defects": 107}, "with boundaries that limit free paths to 20 nm, at 300 K": {"pure": 37.9, "with_defects": 27.9}, "with boundaries that limit free paths to 100 nm, at 300 K": {"pure": 115, "with_defects": 57.6}, "with boundaries that limit free paths to 1000 nm, at 300 K": {"pure": 282, "with_defects": 94.6}}, "below_which_half_of_the_heat_is_carried_by_relaxation_times_at_300_K": {"frequency_THz": {"pure": 5.7}, "free_path_nm": {"pure": 470}}, "mean_scattering_rates_of_phonons_at_300_K_per_ns": {"2 THz": {"by_the_defects": 0.59, "by_their_bonds_alone": 0.11, "in_the_pure_crystal": 1.9}, "3 THz": {"by_the_defects": 4.6, "by_their_bonds_alone": 0.64, "in_the_pure_crystal": 9.2}, "4 THz": {"by_the_defects": 35, "by_their_bonds_alone": 2.4, "in_the_pure_crystal": 8.1}, "6 THz": {"by_the_defects": 260, "by_their_bonds_alone": 18, "in_the_pure_crystal": 25}, "8 THz": {"by_the_defects": 91, "by_their_bonds_alone": 84, "in_the_pure_crystal": 28}, "12 THz": {"by_the_defects": 130, "by_their_bonds_alone": 160, "in_the_pure_crystal": 100}}}, "lowest_resonance": {"frequency_THz": 5.3}, "the_guest's_neighbours": [{"to": "4 C", "distance_Å": 1.95, "stretching_constant_eV_per_Å2": 11.0}, {"to": "6 Si", "distance_Å": 2.35, "stretching_constant_eV_per_Å2": 7.6}], "principal_stiffnesses_against_moving_that_atom_alone_eV_per_Å2": {"Zn": [21.0, 21.0, 21.0]}}, "HSE06": {"mean_conductivity_at_300_K_without_free_carriers_W_per_m_K": {"pure": 517, "1e17 per cm³": 514, "1e18 per cm³": 490, "1e19 per cm³": 381, "1e20 per cm³": 190, "1e21 per cm³": 61.6}, "defects_per_cm3_that_lower_it_by": {"a tenth": 2.2e+18, "half": 4.4e+19}, "with_1e20_defects_per_cm3": {"fall_at_300_K_percent": 63, "added_thermal_resistivity_at_300_K_m_K_per_kW": 3.3, "conductivity_at_300_K_with_part_of_the_scattering_W_per_m_K": {"the change of the bonds alone, as if the guest had no mass": 288}, "other_conductivities_W_per_m_K": {"at 200 K": {"pure": 986, "with_defects": 267}, "at 400 K": {"pure": 344, "with_defects": 151}, "at 600 K": {"pure": 207, "with_defects": 111}, "with boundaries that limit free paths to 20 nm, at 300 K": {"pure": 39.1, "with_defects": 28.4}, "with boundaries that limit free paths to 100 nm, at 300 K": {"pure": 121, "with_defects": 58.5}, "with boundaries that limit free paths to 1000 nm, at 300 K": {"pure": 305, "with_defects": 96.6}}, "below_which_half_of_the_heat_is_carried_by_relaxation_times_at_300_K": {"frequency_THz": {"pure": 5.8}, "free_path_nm": {"pure": 510}}, "mean_scattering_rates_of_phonons_at_300_K_per_ns": {"2 THz": {"by_the_defects": 0.58, "by_their_bonds_alone": 0.1, "in_the_pure_crystal": 1.9}, "3 THz": {"by_the_defects": 4.5, "by_their_bonds_alone": 0.61, "in_the_pure_crystal": 8.5}, "4 THz": {"by_the_defects": 31, "by_their_bonds_alone": 2.3, "in_the_pure_crystal": 7.4}, "6 THz": {"by_the_defects": 290, "by_their_bonds_alone": 17, "in_the_pure_crystal": 22}, "8 THz": {"by_the_defects": 100, "by_their_bonds_alone": 85, "in_the_pure_crystal": 28}, "12 THz": {"by_the_defects": 140, "by_their_bonds_alone": 160, "in_the_pure_crystal": 91}}}, "lowest_resonance": {"frequency_THz": 5.5}, "the_guest's_neighbours": [{"to": "4 C", "distance_Å": 1.94, "stretching_constant_eV_per_Å2": 11.4}, {"to": "6 Si", "distance_Å": 2.34, "stretching_constant_eV_per_Å2": 8.2}], "principal_stiffnesses_against_moving_that_atom_alone_eV_per_Å2": {"Zn": [21.9, 21.9, 21.9]}}, "PBEsol": {"mean_conductivity_at_300_K_without_free_carriers_W_per_m_K": {"pure": 463, "1e17 per cm³": 460, "1e18 per cm³": 438, "1e19 per cm³": 341, "1e20 per cm³": 172, "1e21 per cm³": 56.6}, "defects_per_cm3_that_lower_it_by": {"a tenth": 2.2e+18, "half": 4.5e+19}, "with_1e20_defects_per_cm3": {"fall_at_300_K_percent": 63, "added_thermal_resistivity_at_300_K_m_K_per_kW": 3.7, "conductivity_at_300_K_with_part_of_the_scattering_W_per_m_K": {"the change of the bonds alone, as if the guest had no mass": 261}, "other_conductivities_W_per_m_K": {"at 200 K": {"pure": 892, "with_defects": 246}, "at 400 K": {"pure": 306, "with_defects": 136}, "at 600 K": {"pure": 182, "with_defects": 98.0}, "with boundaries that limit free paths to 20 nm, at 300 K": {"pure": 37.5, "with_defects": 27.3}, "with boundaries that limit free paths to 100 nm, at 300 K": {"pure": 113, "with_defects": 55.8}, "with boundaries that limit free paths to 1000 nm, at 300 K": {"pure": 279, "with_defects": 91.1}}, "below_which_half_of_the_heat_is_carried_by_relaxation_times_at_300_K": {"frequency_THz": {"pure": 5.5}, "free_path_nm": {"pure": 510}}, "mean_scattering_rates_of_phonons_at_300_K_per_ns": {"2 THz": {"by_the_defects": 0.68, "by_their_bonds_alone": 0.12, "in_the_pure_crystal": 2.6}, "3 THz": {"by_the_defects": 5.6, "by_their_bonds_alone": 0.71, "in_the_pure_crystal": 8.7}, "4 THz": {"by_the_defects": 47, "by_their_bonds_alone": 2.7, "in_the_pure_crystal": 7.2}, "6 THz": {"by_the_defects": 190, "by_their_bonds_alone": 21, "in_the_pure_crystal": 25}, "8 THz": {"by_the_defects": 110, "by_their_bonds_alone": 99, "in_the_pure_crystal": 32}, "12 THz": {"by_the_defects": 120, "by_their_bonds_alone": 160, "in_the_pure_crystal": 100}}}, "lowest_resonance": {"frequency_THz": 5.2}, "the_guest's_neighbours": [{"to": "4 C", "distance_Å": 1.95, "stretching_constant_eV_per_Å2": 10.6}, {"to": "6 Si", "distance_Å": 2.34, "stretching_constant_eV_per_Å2": 7.7}], "principal_stiffnesses_against_moving_that_atom_alone_eV_per_Å2": {"Zn": [20.3, 20.3, 20.3]}}}, "agreement": "At 300 K, 1e20 of these defects per cm³ lower the mean conductivity by 61% in r²SCAN, 63% in HSE06 and 63% in PBEsol. So the methods agree closely on the added resistivity, whose largest value is 1.10 times the smallest. The lowest resonance is at 5.3 THz in r²SCAN, 5.5 THz in HSE06 and 5.2 THz in PBEsol.", "structure": {"host": {"cell_in_Å": {"r²SCAN": {"a": 4.354}, "HSE06": {"a": 4.344}, "PBEsol": {"a": 4.358}}, "sites_in_r²SCAN": [["Si", "4a", 0.0, 0.0, 0.0], ["C", "4c", 0.25, 0.25, 0.25]], "starting_structure": "a measured one from the Crystallography Open Database"}, "the_guest's_place_in_r²SCAN_as_fractions_of_the_cell": [0.5, 0.0, 0.0], "nearby_atoms_in_r²SCAN_in_Å_from_the_guest_with_x_along_a_and_y_in_the_plane_of_a_and_b": [["Zn", 0.0, 0.0, 0.0], ["C", -1.13, 1.12, 1.13], ["C", 1.12, -1.13, 1.13], ["C", -1.13, -1.13, -1.12], ["C", 1.13, 1.13, -1.13], ["Si", -2.35, 0.0, 0.0], ["Si", 0.0, 2.35, 0.0], ["Si", 0.0, 0.0, 2.35], ["Si", 0.0, -2.35, 0.0], ["Si", 2.35, 0.0, 0.0], ["Si", 0.0, 0.0, -2.35]]}, "notes": {"on all the methods": ["These values are for this defect alone, spread at random, with no clusters or precipitates. The higher concentrations may be far more than the crystal can dissolve.", "A charged defect comes with free carriers or with other defects that balance its charge, and their own scattering is left out, as is any heat that carriers conduct. For a shallow dopant, the free carriers can scatter more than the dopant does.", "The charge's pull on the ions is included only within the supercell. In 16 tests in r²SCAN, carrying it on to 11 Å by Coulomb's law typically raised the added resistivity by about 10% (from −4 to +21%), so it's probably a little low here, unless other charges screen that pull. The rates at the lowest frequencies typically rose by half, and at most nearly threefold, while some others fell. In 56 more tests it moved the lowest resonance by over 10% in about a tenth, and at most by a factor of two.", "Spin–orbit coupling is left out.", "In r²SCAN, the added resistivity at 1e20 per cm³ changes by 5.9% without the finest mesh of wavevectors, by relaxation times.", "The pure crystal's own force constants and scattering rates were calculated once beforehand, in 93 core-hours, which the runs below leave out.", "VASP prints its BRMIX warning once in a charged cell's first, rough run, since that starts from neutral atoms' density. That one is harmless."]}, "run_times": ["r²SCAN relaxation in VASP, 3 runs (65 to 217 atoms): 261 to 1,529 s each on 32 vCPUs (AMD EPYC, Intel Xeon).", "r²SCAN relaxation in VASP (65 atoms): 135 s on 16 vCPUs (AMD EPYC).", "r²SCAN force constants in VASP (65 atoms): 487 s on 16 vCPUs (AMD EPYC).", "the change in the force constants, and the supercell's stability, 4 runs: 1 to 2 s each on 4 vCPUs (AMD EPYC).", "r²SCAN force constants in VASP, 3 runs (217 atoms): 830 to 913 s each on 32 vCPUs (AMD EPYC, Intel Xeon).", "the T-matrix, and the Boltzmann equation in phono3py, 3 runs: 241 to 349 s each on 16 vCPUs (AMD EPYC, Intel Xeon).", "the scattering's phase shifts, for any resonances, 3 runs: 78 to 87 s each on 16 vCPUs (AMD EPYC).", "HSE06 relaxation in VASP (65 atoms): 167 s on 16 vCPUs (Intel Xeon).", "HSE06 force constants in VASP (65 atoms): 794 s on 16 vCPUs (Intel Xeon).", "PBEsol relaxation in VASP (65 atoms): 39 s on 16 vCPUs (AMD EPYC).", "PBEsol force constants in VASP (65 atoms): 134 s on 16 vCPUs (Intel Xeon)."]}